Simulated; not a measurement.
{"formula": "SrIn", "space_group": "Fdd2", "property": "surface energy and work function", "of": {"face": "(0 1 0)", "termination": "Sr, with Sr at 0.17 Å and 2 In at 1.05 Å beneath it as cut"}, "method": {"name": "r²SCAN on a slab", "program": "dft", "known_error": "In our r²SCAN tests, work functions were 0.2 eV too low on average and up to 0.7 (37 faces of 16 crystals), and five elements' mean surface energies within 21% of measurement; compounds' are untested."}, "notes": ["The surface stress is rough: in our test on one face of a metal, it went from 0.8 to 1.9 N/m with the mesh and the thickness.", "The cut breaks 14.1 Sr–Sr (4.06 to 4.35 Å) and 9.4 Sr–In (3.61 to 3.73 Å) bonds per nm², for the two new faces together.", "The slab is bare and stoichiometric. A learned potential (PET-OMat) chose its cut and starting positions, from which r²SCAN relaxed it. A reconstruction may have been missed, and no other thickness was tried."], "caution": "The crystal's structure or ground state is in some doubt; see the notes after the results.", "structure": {"cell": {"a": 10.087, "b": 25.97, "c": 8.411}, "sites": [["Sr", "16b", 0.101, 0.0701, 0], ["Sr", "16b", 0.1047, 0.3266, 0.7647], ["In", "16b", 0.1193, 0.2129, 0.962], ["In", "16b", 0.1247, 0.4648, 0.8014]], "relaxed_in": "r²SCAN", "starting_structure": "a calculated one from the Materials Project", "slab": {"atoms": 16, "thickness_A": 13.0, "surface_cell": {"a": 6.57, "b": 6.57, "gamma": 100.4}}}, "values": {"surface_energy_J_per_m2": 0.42, "work_function_eV": 2.42, "tensile_surface_stress_averaged_over_directions_N_per_m": 0.6, "outer_atoms_move_out_from_slab_middle_A": {"Sr": 0.0}}, "ground_state": {"method": "r²SCAN", "program": "dft", "energy_above_hull_meV_per_atom": 0, "magnetic_order": "none"}, "notes_on_the_results": {"notes": ["The remaining notes are on the crystal's structure and ground state.", "The ground state's bands, in r²SCAN, touch or overlap only slightly, and that functional can close a real gap."]}, "run_times": {"this_property": ["The learned potential PET-OMat, first guess at the structure, which DFT may not use (16 atoms): 9 s on 4 vCPUs (AMD EPYC).", "The learned potential PET-OMat, screening and relaxations of candidate slabs, 3 runs (at most 112 atoms): from 2.3 min (1 face) to 3.0 min (13 faces) on 16 vCPUs, summing to 7.7 min.", "r²SCAN relaxation in a fixed cell, 5 runs (cell with vacuum): from 32 s (16 atoms, 36 k-points, 4 steps) to 4.0 min (48 atoms, 18 k-points, 8 steps) on 16 vCPUs (AMD EPYC), summing to 13 min.", "r²SCAN single point, 9 runs: from 30 s (16 atoms, 81 k-points, cell with vacuum) to 3.9 min (64 atoms, 20 k-points, cell with vacuum) on 16 vCPUs (AMD EPYC), summing to 17 min.", "Together these used 10 vCPU-hours.", "These runs were for 5 cuts of its faces together."]}}